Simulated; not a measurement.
{"material": "NiGa on InAs(110)", "family": "semiconductors under one contact", "design": {"semiconductor": "InAs", "face": "(110)", "contact": "NiGa"}, "name": "NiGa on InAs(110)", "semiconductor": "InAs", "semiconductor_face": "(110)", "contact": "NiGa", "contact_structure": "CsCl type", "contact_space_group": "Pm-3m", "spin": "none, so any magnetic order is left out", "terminating_element": null, "segregated_element": null, "method": "Periodic cells of alternating semiconductor and contact, each with two interfaces and its own orientation of the contact, which takes the strain. The learned potential PET-MAD chose each cell's endings and arrangement. Our DFT code then relaxed all but the semiconductor's middle in r²SCAN (PAW, 480 eV). A barrier joins r²SCAN's Fermi level to the bulk's HSE06 band edges through the electrostatic potential in that middle, with spin–orbit coupling in the valence edge. It and the interface energy are means of the cell's two interfaces. The interface energy is against the bulk semiconductor and the strained contact, whose strain energy is the learned potential's, at the chemical potentials given, which are in the middle of any range that is left free, and against the pure element for any added atoms. That with no reservoir has each cell at the potentials that favour it least, of those that the two crystals allow. A relaxation has settled once its forces are under 0.12 eV/Å and the next step promises under 0.03 eV, or once they are under 0.35 eV/Å and two steps have gained under 0.03 eV.", "check_against_measurements": {"summary": "The calculated electron barriers were compared with 84 published values, for cleanly laid metals and a few silicides on 16 semiconductors, and their difference between two semiconductors under one contact was 0.42 eV off (root mean square), or 0.38 eV without two partly finished cases. Diamond, SiC, GaN and ZnO were then set aside, as their barriers had been 0.6 to 1.2 eV off in separate checks of changing the contact, and on the other eleven it was 0.30 eV off, against 0.58 eV for predicting none, with barriers that were 0.16 eV too low on average, and nearly 0.4 eV on ZnS, ZnTe and CdTe. The difference between two contacts on one III–V crystal was worse than predicting none, and so was that between two nitrides or other such compounds on Si or Ge. On Ge, counting a later comparison, six of the seven contacts that were calculated under 0.35 eV measure 0.49 to 0.60. The ordered alloys, InAs, GaSb, AlSb, AlP, BP, BAs, BeTe, CdSe, the polar faces of CdS, compound contacts on any of these but Si and Ge, hole barriers, interface energies and the effect of changing the face are unchecked.", "properties": {"electron barrier": {"bar": "missed, with an error in a change of 0.42 eV, against a bar of 0.40 and 1.50 for predicting no change, once two partly finished cases are counted", "least_change_taken_as_resolved": "0.45 eV"}}, "failed": {"a barrier's change between two contacts on one III–V crystal": "an error in a change of 0.22 eV, against a bar of 0.40 and 0.17 for predicting no change", "a barrier's change between two nitrides or other such compounds on Si or Ge": "an error in a change of 0.36 eV, against a bar of 0.40 and 0.26 for predicting no change"}}, "notes": ["arsenic's chemical potential is against its layers as r²SCAN relaxed them, which lie much further apart than in grey arsenic", "every interface is clean and at 0 K; the search lets the outer 3 to 4 Å of each crystal mix, which for a reactive metal can take up most or all of the contact, as that may be only 11 Å thick", "the search is short and can miss the lowest arrangement, and the barriers have no image lowering or band bending", "the k-mesh is shifted to leave out the zone's centre, so states at a band's very edge aren't sampled; a negative barrier means that the Fermi level lies in the band, and its size is rough", "VASP supplied the band edges' small steps from the k-mesh to the true extrema, and the spin–orbit shift"], "caution": "Some of these results are doubtful; see the notes after them.", "electron_barrier_eV": -0.45, "hole_barrier_eV": 0.69, "hse06_band_gap_eV": 0.25, "interface_energy_J_per_m2": 0.93, "interface_energy_with_no_reservoir_J_per_m2": 1.09, "values_are": "means over the cells", "cells_without_a_result": 0, "barrier_standard_error_eV": 0.07, "barrier_standard_error_is": "from the 0.14 eV by which such a contact's cells usually scatter", "chemical_potentials_against_the_elements_eV": {"In": -0.39, "As": -0.39, "Ni": -0.36, "Ga": -0.36}, "cells": [{"contact_face": "(110)", "contact_strains_percent": [0.0, 0.0], "area_angstrom2": 105.5, "formula": "As47Ga63In48Ni59", "electron_barrier_eV": -0.48, "hole_barrier_eV": 0.72, "interface_energy_J_per_m2": 0.94, "k_mesh": [4, 2, 1], "largest_force_eV_per_angstrom": 0.061, "relaxation_settled": true, "thickest_mixed_layer_angstrom": 0.1, "contact_atoms": 122, "contact_atoms_over_3.6_angstrom_from_the_semiconductors": 90, "structure_from_the_learned_potential": {"lattice_angstrom": [[8.638, 0.0, 0.0], [0.0, 12.216, 0.0], [-2.122, -5.615, 40.249]], "species": ["Ga", "Ga", "Ga", "Ga", "Ga", "Ga", "Ga", "Ga", "Ga", "Ni", "Ni", "Ni", "Ni", "Ni", "Ni", "Ni", "Ni", "Ni", "Ni", "Ni", "Ni", "Ni", "Ni", "Ni", "Ni", "Ga", "Ga", "Ga", "Ga", "Ga", "Ga", "Ga", "Ga", "Ga", "As", "As", "Ni", "In", "As", "In", "In", "In", "In", "As", "In", "As", "As", "As", "In", "In", "As", "As", "In", "In", "As", "In", "As", "In", "In", "As", "In", "As", "In", "As", "In", "As", "In", "As", "In", "As", "In", "As", "In", "As", "In", "As", "In", "As", "In", "As", "In", "As", "In", "As", "In", "As", "In", "As", "In", "As", "In", "As", "In", "As", "In", "As", "In", "As", "In", "As", "In", "As", "In", "As", "In", "As", "In", "In", "As", "As", "In", "In", "As", "As", "As", "In", "As", "In", "In", "As", "As", "In", "As", "In", "In", "As", "In", "As", "In", "As", "Ga", "Ga", "Ga", "Ga", "Ga", "Ga", "Ga", "Ni", "Ni", "Ga", "Ni", "Ga", "Ni", "Ni", "Ni", "Ni", "Ni", "Ni", "Ni", "Ni", "Ni", "Ni", "Ga", "Ni", "Ga", "Ni", "Ga", "Ga", "Ga", "Ga", "Ga", "Ga", "Ga", "Ni", "Ga", "Ni", "Ga", "Ni", "Ga", "Ni", "Ga", "Ni", "Ga", "Ni", "Ga", "Ni", "Ga", "Ni", "Ga", "Ni", "Ga", "Ni", "Ga", "Ni", "Ga", "Ni", "Ga", "Ni", "Ga", "Ni", "Ga", "Ni", "Ga", "Ni", "Ga", "Ni", "Ga", "Ni", "Ga", "Ni", "Ga", "Ni", "Ga", "Ni", "Ga", "Ni", "Ga", "Ni", "Ga", "Ni", "Ga", "Ni", "Ga", "Ni", "Ga", "Ni", "Ga"], "cartesian_positions_angstrom": [[0.314, 3.518, -16.054], [1.274, 0.775, -16.041], [2.267, 10.347, -15.996], [6.058, 11.639, -15.98], [5.118, 2.214, -15.983], [7.98, 6.287, -15.908], [3.216, 7.535, -15.916], [7.07, 8.925, -15.847], [4.134, 4.908, -15.852], [3.701, 0.162, -16.043], [1.736, 5.554, -15.968], [2.727, 2.871, -15.995], [8.456, 10.956, -15.997], [7.477, 1.5, -15.945], [5.602, 6.926, -15.904], [0.835, 8.278, -15.895], [6.545, 4.216, -15.83], [4.686, 9.537, -15.83], [0.803, 2.147, -14.132], [8.592, 4.845, -14.078], [2.708, 9.001, -14.053], [5.478, 0.79, -14.054], [1.685, 11.692, -13.942], [6.471, 10.402, -13.91], [4.561, 3.464, -13.902], [3.126, 1.448, -13.956], [7.946, 0.187, -13.944], [1.321, 6.875, -13.898], [0.362, 9.619, -13.898], [6.136, 5.578, -13.869], [4.025, 10.999, -13.867], [2.212, 4.106, -13.81], [5.116, 8.198, -13.764], [7.197, 2.883, -13.723], [7.094, 8.715, -12.131], [2.912, 7.744, -12.098], [8.258, 10.952, -12.079], [4.1, 5.338, -12.061], [5.5, 2.254, -12.053], [8.08, 6.084, -11.895], [5.814, 11.79, -11.718], [1.177, 0.827, -11.724], [2.303, 9.174, -9.848], [0.146, 10.732, -9.817], [1.966, 2.835, -9.834], [8.561, 4.635, -9.738], [4.466, 10.763, -9.705], [4.076, 4.491, -9.605], [6.355, 3.179, -9.597], [6.602, 9.215, -9.472], [2.127, 7.704, -7.629], [6.535, 1.503, -7.584], [0.077, 12.203, -7.56], [0.018, 6.104, -7.535], [2.178, 1.541, -7.538], [4.202, 6.123, -7.518], [6.448, 7.529, -7.509], [4.346, 0.039, -7.519], [2.16, 3.054, -5.399], [0.0, 10.689, -5.399], [2.16, 9.162, -5.399], [0.0, 4.581, -5.399], [6.478, 3.054, -5.399], [4.319, 10.689, -5.399], [6.478, 9.162, -5.399], [4.319, 4.581, -5.399], [4.319, 6.108, -3.239], [2.16, 1.527, -3.239], [4.319, 12.216, -3.239], [2.16, 7.635, -3.239], [0.0, 6.108, -3.239], [6.478, 1.527, -3.239], [0.0, 12.216, -3.239], [6.478, 7.635, -3.239], [6.478, 9.162, -1.08], [4.319, 4.581, -1.08], [6.478, 3.054, -1.08], [4.319, 10.689, -1.08], [2.16, 9.162, -1.08], [0.0, 4.581, -1.08], [2.16, 3.054, -1.08], [0.0, 10.689, -1.08], [0.0, 0.0, 1.08], [6.478, 7.635, 1.08], [0.0, 6.108, 1.08], [6.478, 1.527, 1.08], [4.319, 0.0, 1.08], [2.16, 7.635, 1.08], [4.319, 6.108, 1.08], [2.16, 1.527, 1.08], [2.16, 3.054, 3.239], [0.0, 10.689, 3.239], [2.16, 9.162, 3.239], [0.0, 4.581, 3.239], [6.478, 3.054, 3.239], [4.319, 10.689, 3.239], [6.478, 9.162, 3.239], [4.319, 4.581, 3.239], [4.319, 6.108, 5.399], [2.16, 1.527, 5.399], [4.319, 0.0, 5.399], [2.16, 7.635, 5.399], [0.0, 6.108, 5.399], [6.478, 1.527, 5.399], [0.0, 0.0, 5.399], [6.478, 7.635, 5.399], [2.155, 3.118, 7.494], [6.499, 3.096, 7.507], [8.616, 10.656, 7.549], [4.288, 10.658, 7.556], [2.131, 9.143, 7.551], [6.458, 9.146, 7.551], [4.339, 4.594, 7.575], [0.002, 4.634, 7.626], [6.49, 1.451, 9.598], [4.271, 0.04, 9.636], [2.101, 1.544, 9.626], [0.023, 12.183, 9.684], [4.322, 6.109, 9.734], [2.206, 7.647, 9.747], [6.457, 7.655, 9.76], [0.012, 6.175, 9.8], [0.344, 10.577, 11.764], [1.825, 3.042, 11.723], [6.071, 2.743, 11.791], [4.082, 4.531, 11.846], [6.709, 9.194, 11.864], [4.424, 10.83, 11.896], [2.54, 8.913, 12.038], [8.252, 4.637, 12.08], [4.323, 12.171, 13.983], [5.819, 6.739, 14.029], [7.775, 1.334, 14.046], [8.51, 10.883, 14.113], [2.018, 5.421, 14.14], [0.975, 7.992, 14.118], [3.011, 2.58, 14.124], [0.64, 3.387, 14.097], [8.222, 5.967, 14.124], [4.902, 9.335, 14.202], [4.393, 4.815, 14.176], [6.767, 4.053, 14.255], [3.388, 7.417, 14.199], [5.399, 2.088, 14.238], [7.279, 8.613, 14.306], [3.529, 1.189, 16.076], [0.504, 9.48, 16.078], [4.372, 10.823, 16.087], [2.472, 3.984, 16.14], [8.31, 12.153, 16.127], [6.276, 5.394, 16.234], [7.36, 2.62, 16.175], [2.023, 11.454, 15.943], [1.515, 6.744, 16.246], [1.112, 1.923, 16.023], [5.335, 8.065, 16.303], [2.901, 8.813, 16.104], [6.745, 10.146, 16.111], [5.94, 0.593, 16.103], [0.092, 4.682, 16.174], [3.902, 6.065, 16.213], [4.87, 3.342, 16.209], [7.757, 7.349, 16.235], [0.616, 3.295, 18.156], [2.995, 2.613, 18.156], [5.387, 1.949, 18.201], [7.799, 1.284, 18.181], [1.541, 0.602, 18.103], [3.932, 12.148, 18.176], [8.287, 6.028, 18.226], [2.048, 5.341, 18.203], [4.444, 4.654, 18.243], [6.846, 3.984, 18.193], [7.261, 8.801, 18.206], [1.029, 8.122, 18.194], [3.435, 7.436, 18.223], [5.853, 6.723, 18.263], [6.333, 11.485, 18.142], [0.091, 10.806, 18.164], [2.47, 10.148, 18.139], [4.855, 9.484, 18.216], [7.329, 2.631, 20.224], [1.087, 1.948, 20.206], [3.465, 1.288, 20.226], [5.858, 0.63, 20.225], [8.246, 12.166, 20.22], [2.006, 11.5, 20.196], [6.39, 5.336, 20.236], [0.151, 4.656, 20.211], [2.549, 3.973, 20.234], [4.936, 3.301, 20.252], [5.363, 8.113, 20.262], [7.785, 7.41, 20.209], [1.567, 6.724, 20.22], [3.965, 6.036, 20.239], [4.404, 10.838, 20.27], [6.794, 10.152, 20.211], [0.554, 9.474, 20.207], [2.962, 8.801, 20.221], [5.398, 1.98, 22.322], [7.801, 1.309, 22.271], [1.567, 0.614, 22.293], [3.946, 12.163, 22.314], [6.34, 11.521, 22.233], [0.096, 10.818, 22.243], [4.475, 4.663, 22.273], [6.865, 3.989, 22.27], [0.615, 3.312, 22.24], [3.008, 2.651, 22.294], [3.481, 7.414, 22.233], [5.875, 6.722, 22.257], [8.316, 6.037, 22.211], [2.075, 5.329, 22.274], [2.477, 10.162, 22.244], [4.884, 9.482, 22.293], [7.286, 8.76, 22.202], [1.07, 8.111, 22.224]]}, "structure_relaxed_in_r2scan": {"lattice_angstrom": [[8.638, 0.0, 0.0], [0.0, 12.216, 0.0], [-2.138, -5.62, 40.237]], "species": ["Ga", "Ga", "Ga", "Ga", "Ga", "Ga", "Ga", "Ga", "Ga", "Ni", "Ni", "Ni", "Ni", "Ni", "Ni", "Ni", "Ni", "Ni", "Ni", "Ni", "Ni", "Ni", "Ni", "Ni", "Ni", "Ga", "Ga", "Ga", "Ga", "Ga", "Ga", "Ga", "Ga", "Ga", "As", "As", "Ni", "In", "As", "In", "In", "In", "In", "As", "In", "As", "As", "As", "In", "In", "As", "As", "In", "In", "As", "In", "As", "In", "In", "As", "In", "As", "In", "As", "In", "As", "In", "As", "In", "As", "In", "As", "In", "As", "In", "As", "In", "As", "In", "As", "In", "As", "In", "As", "In", "As", "In", "As", "In", "As", "In", "As", "In", "As", "In", "As", "In", "As", "In", "As", "In", "As", "In", "As", "In", "As", "In", "In", "As", "As", "In", "In", "As", "As", "As", "In", "As", "In", "In", "As", "As", "In", "As", "In", "In", "As", "In", "As", "In", "As", "Ga", "Ga", "Ga", "Ga", "Ga", "Ga", "Ga", "Ni", "Ni", "Ga", "Ni", "Ga", "Ni", "Ni", "Ni", "Ni", "Ni", "Ni", "Ni", "Ni", "Ni", "Ni", "Ga", "Ni", "Ga", "Ni", "Ga", "Ga", "Ga", "Ga", "Ga", "Ga", "Ga", "Ni", "Ga", "Ni", "Ga", "Ni", "Ga", "Ni", "Ga", "Ni", "Ga", "Ni", "Ga", "Ni", "Ga", "Ni", "Ga", "Ni", "Ga", "Ni", "Ga", "Ni", "Ga", "Ni", "Ga", "Ni", "Ga", "Ni", "Ga", "Ni", "Ga", "Ni", "Ga", "Ni", "Ga", "Ni", "Ga", "Ni", "Ga", "Ni", "Ga", "Ni", "Ga", "Ni", "Ga", "Ni", "Ga", "Ni", "Ga", "Ni", "Ga", "Ni", "Ga", "Ni", "Ga"], "cartesian_positions_angstrom": [[0.327, 3.506, -16.057], [1.285, 0.764, -16.041], [2.28, 10.345, -15.996], [6.066, 11.638, -15.984], [5.136, 2.232, -15.972], [7.97, 6.3, -15.893], [3.209, 7.554, -15.921], [7.063, 8.934, -15.847], [4.138, 4.906, -15.844], [3.716, 0.176, -16.044], [1.726, 5.556, -15.98], [2.74, 2.879, -15.978], [8.469, 10.947, -15.945], [7.49, 1.499, -15.946], [5.583, 6.924, -15.892], [0.825, 8.268, -15.887], [6.581, 4.24, -15.838], [4.688, 9.536, -15.84], [0.822, 2.147, -14.126], [8.594, 4.838, -14.092], [2.709, 8.999, -14.03], [5.498, 0.788, -14.068], [1.689, 11.692, -13.959], [6.471, 10.396, -13.895], [4.54, 3.456, -13.89], [3.147, 1.439, -13.959], [7.945, 0.187, -13.958], [1.346, 6.855, -13.91], [0.359, 9.624, -13.89], [6.108, 5.571, -13.869], [4.041, 11.009, -13.89], [2.212, 4.116, -13.813], [5.12, 8.206, -13.779], [7.202, 2.884, -13.757], [7.075, 8.746, -12.138], [2.934, 7.717, -12.088], [8.278, 10.98, -12.064], [4.103, 5.306, -12.05], [5.526, 2.274, -12.063], [8.063, 6.117, -11.945], [5.845, 11.813, -11.724], [1.195, 0.845, -11.758], [2.29, 9.164, -9.882], [0.124, 10.708, -9.8], [1.939, 2.824, -9.849], [8.552, 4.659, -9.766], [4.441, 10.777, -9.721], [4.056, 4.47, -9.577], [6.35, 3.2, -9.608], [6.564, 9.219, -9.499], [2.121, 7.714, -7.615], [6.537, 1.512, -7.579], [0.078, 12.192, -7.581], [0.01, 6.105, -7.558], [2.169, 1.546, -7.524], [4.196, 6.125, -7.533], [6.436, 7.543, -7.506], [4.342, 0.044, -7.54], [2.16, 3.054, -5.399], [0.0, 10.689, -5.399], [2.16, 9.162, -5.399], [0.0, 4.581, -5.399], [6.478, 3.054, -5.399], [4.319, 10.689, -5.399], [6.478, 9.162, -5.399], [4.319, 4.581, -5.399], [4.319, 6.108, -3.239], [2.16, 1.527, -3.239], [4.319, 12.216, -3.239], [2.16, 7.635, -3.239], [0.0, 6.108, -3.239], [6.478, 1.527, -3.239], [0.0, 12.216, -3.239], [6.478, 7.635, -3.239], [6.478, 9.162, -1.08], [4.319, 4.581, -1.08], [6.478, 3.054, -1.08], [4.319, 10.689, -1.08], [2.16, 9.162, -1.08], [0.0, 4.581, -1.08], [2.16, 3.054, -1.08], [0.0, 10.689, -1.08], [0.0, 0.0, 1.08], [6.478, 7.635, 1.08], [0.0, 6.108, 1.08], [6.478, 1.527, 1.08], [4.319, 0.0, 1.08], [2.16, 7.635, 1.08], [4.319, 6.108, 1.08], [2.16, 1.527, 1.08], [2.16, 3.054, 3.239], [0.0, 10.689, 3.239], [2.16, 9.162, 3.239], [0.0, 4.581, 3.239], [6.478, 3.054, 3.239], [4.319, 10.689, 3.239], [6.478, 9.162, 3.239], [4.319, 4.581, 3.239], [4.319, 6.108, 5.399], [2.16, 1.527, 5.399], [4.319, 0.0, 5.399], [2.16, 7.635, 5.399], [0.0, 6.108, 5.399], [6.478, 1.527, 5.399], [0.0, 0.0, 5.399], [6.478, 7.635, 5.399], [2.147, 3.118, 7.512], [6.501, 3.087, 7.535], [8.621, 10.658, 7.534], [4.292, 10.661, 7.543], [2.133, 9.14, 7.568], [6.465, 9.144, 7.571], [4.336, 4.592, 7.559], [-0.003, 4.648, 7.625], [6.5, 1.444, 9.602], [4.28, 0.043, 9.638], [2.097, 1.536, 9.618], [0.023, 12.164, 9.698], [4.31, 6.099, 9.744], [2.2, 7.65, 9.75], [6.446, 7.657, 9.763], [0.007, 6.171, 9.845], [0.328, 10.551, 11.767], [1.825, 3.011, 11.748], [6.09, 2.744, 11.819], [4.09, 4.485, 11.788], [6.681, 9.202, 11.893], [4.402, 10.863, 11.905], [2.548, 8.911, 12.07], [8.262, 4.617, 12.075], [4.318, 12.181, 14.022], [5.804, 6.743, 14.047], [7.769, 1.318, 14.088], [8.507, 10.894, 14.129], [2.018, 5.43, 14.176], [0.971, 7.979, 14.135], [3.015, 2.546, 14.121], [0.627, 3.402, 14.112], [8.203, 5.97, 14.108], [4.926, 9.319, 14.248], [4.39, 4.782, 14.15], [6.783, 4.034, 14.292], [3.376, 7.441, 14.222], [5.42, 2.073, 14.262], [7.285, 8.62, 14.312], [3.53, 1.181, 16.084], [0.514, 9.5, 16.064], [4.384, 10.819, 16.096], [2.501, 3.953, 16.104], [8.322, 12.148, 16.146], [6.264, 5.426, 16.206], [7.387, 2.616, 16.208], [2.032, 11.46, 15.961], [1.524, 6.774, 16.245], [1.114, 1.926, 16.033], [5.33, 8.062, 16.333], [2.909, 8.821, 16.126], [6.751, 10.148, 16.115], [5.949, 0.594, 16.125], [0.106, 4.7, 16.183], [3.898, 6.054, 16.203], [4.887, 3.348, 16.208], [7.764, 7.347, 16.235], [0.599, 3.293, 18.16], [2.988, 2.621, 18.152], [5.376, 1.96, 18.208], [7.799, 1.277, 18.197], [1.553, 0.601, 18.098], [3.94, 12.151, 18.186], [8.32, 6.052, 18.24], [2.055, 5.33, 18.185], [4.45, 4.657, 18.248], [6.849, 4.005, 18.182], [7.28, 8.805, 18.199], [1.051, 8.134, 18.195], [3.473, 7.416, 18.247], [5.876, 6.715, 18.273], [6.336, 11.48, 18.149], [0.096, 10.812, 18.173], [2.473, 10.168, 18.123], [4.86, 9.489, 18.226], [7.313, 2.636, 20.216], [1.08, 1.942, 20.209], [3.46, 1.29, 20.211], [5.852, 0.633, 20.229], [8.235, 12.169, 20.233], [2.002, 11.499, 20.2], [6.388, 5.32, 20.236], [0.151, 4.653, 20.2], [2.538, 3.969, 20.215], [4.925, 3.298, 20.252], [5.337, 8.111, 20.257], [7.776, 7.412, 20.205], [1.578, 6.728, 20.206], [3.963, 6.026, 20.24], [4.412, 10.845, 20.266], [6.791, 10.145, 20.223], [0.537, 9.471, 20.196], [2.95, 8.815, 20.209], [5.393, 1.996, 22.339], [7.793, 1.319, 22.263], [1.553, 0.603, 22.312], [3.933, 12.169, 22.3], [6.325, 11.533, 22.256], [0.089, 10.801, 22.233], [4.468, 4.666, 22.253], [6.856, 3.994, 22.274], [0.605, 3.324, 22.235], [2.994, 2.648, 22.277], [3.456, 7.413, 22.212], [5.866, 6.707, 22.258], [8.308, 6.032, 22.173], [2.065, 5.328, 22.263], [2.474, 10.155, 22.236], [4.872, 9.479, 22.281], [7.262, 8.727, 22.202], [1.054, 8.109, 22.216]]}}, {"contact_face": "(110)", "contact_strains_percent": [0.0, 0.0], "area_angstrom2": 105.5, "formula": "As51Ga63In52Ni62", "electron_barrier_eV": -0.53, "hole_barrier_eV": 0.78, "interface_energy_J_per_m2": 1.02, "rough_electron_barriers_at_the_semiconductors_upper_and_lower_faces_from_the_field_in_its_middle_eV": [-0.46, -0.6], "k_mesh": [4, 2, 1], "largest_force_eV_per_angstrom": 0.048, "relaxation_settled": true, "thickest_mixed_layer_angstrom": 0.0, "contact_atoms": 125, "contact_atoms_over_3.6_angstrom_from_the_semiconductors": 89, "structure_from_the_learned_potential": {"lattice_angstrom": [[8.638, 0.0, 0.0], [0.0, 12.216, 0.0], [3.116, -6.056, 42.461]], "species": ["Ga", "Ga", "Ga", "Ga", "Ga", "Ga", "Ga", "Ga", "Ga", "Ni", "Ni", "Ni", "Ni", "Ni", "Ni", "Ni", "Ni", "Ni", "Ni", "Ni", "Ni", "Ni", "Ni", "Ni", "Ga", "Ga", "Ni", "Ga", "Ni", "Ga", "Ga", "Ga", "Ga", "Ga", "Ga", "As", "As", "In", "In", "As", "In", "As", "In", "In", "In", "As", "In", "As", "As", "As", "In", "As", "As", "As", "In", "In", "In", "In", "As", "As", "In", "As", "In", "In", "As", "As", "In", "In", "As", "In", "As", "In", "As", "In", "As", "In", "As", "In", "As", "In", "As", "In", "As", "In", "As", "In", "As", "In", "As", "In", "As", "In", "As", "In", "As", "In", "As", "In", "As", "In", "As", "In", "As", "In", "As", "In", "As", "In", "As", "In", "As", "In", "As", "In", "As", "As", "In", "In", "In", "As", "In", "As", "As", "As", "As", "In", "In", "In", "In", "As", "As", "In", "In", "As", "In", "In", "As", "As", "Ga", "Ga", "Ga", "Ga", "Ga", "Ni", "Ga", "Ga", "Ni", "Ni", "Ni", "Ga", "Ga", "Ni", "Ni", "Ni", "Ni", "Ni", "Ni", "Ni", "Ni", "Ni", "Ni", "Ni", "Ni", "Ni", "Ni", "Ga", "Ga", "Ga", "Ga", "Ga", "Ga", "Ga", "Ga", "Ga", "Ni", "Ga", "Ni", "Ga", "Ni", "Ga", "Ni", "Ga", "Ni", "Ga", "Ni", "Ga", "Ni", "Ga", "Ni", "Ga", "Ni", "Ga", "Ni", "Ga", "Ni", "Ga", "Ni", "Ga", "Ni", "Ga", "Ni", "Ga", "Ni", "Ga", "Ni", "Ga", "Ni", "Ga", "Ni", "Ga", "Ni", "Ga", "Ni", "Ga", "Ni", "Ga", "Ni", "Ga", "Ni", "Ga", "Ni", "Ga", "Ni", "Ga", "Ni", "Ga", "Ni", "Ga"], "cartesian_positions_angstrom": [[1.201, 7.875, -18.354], [6.966, 7.901, -18.353], [6.978, 11.974, -18.336], [4.065, 7.883, -18.329], [4.09, 3.843, -18.282], [4.038, 11.973, -18.27], [6.952, 3.808, -18.257], [1.262, 11.991, -18.213], [1.183, 3.814, -18.194], [2.679, 9.915, -18.342], [2.648, 1.819, -18.32], [5.433, 9.947, -18.318], [5.495, 1.791, -18.31], [8.436, 9.926, -18.321], [8.424, 5.844, -18.253], [5.46, 5.87, -18.252], [8.438, 1.78, -18.224], [2.644, 5.818, -18.103], [5.578, 11.962, -16.396], [2.599, 7.989, -16.365], [5.552, 7.945, -16.366], [8.41, 7.885, -16.371], [2.717, 3.672, -16.275], [8.364, 11.935, -16.274], [1.29, 10.077, -16.35], [6.933, 9.981, -16.348], [5.504, 3.813, -16.252], [6.913, 5.908, -16.266], [8.278, 3.898, -16.199], [4.094, 1.685, -16.242], [6.956, 1.716, -16.217], [1.197, 1.681, -16.171], [4.117, 9.876, -16.102], [1.182, 5.893, -16.089], [4.06, 6.046, -16.042], [3.859, 11.88, -14.702], [8.489, 10.76, -14.178], [6.884, 8.228, -14.2], [1.43, 8.396, -14.158], [4.268, 4.468, -14.129], [6.726, 3.256, -13.954], [0.292, 4.774, -13.89], [2.09, 2.879, -13.809], [4.44, 0.051, -12.109], [0.03, -0.001, -11.932], [6.572, 1.608, -11.918], [4.255, 6.038, -11.896], [2.114, 7.59, -11.79], [6.434, 7.531, -11.762], [2.217, 1.429, -11.704], [8.607, 6.067, -11.57], [4.358, 10.763, -9.879], [8.633, 10.702, -9.769], [4.306, 4.557, -9.715], [2.194, 9.258, -9.712], [6.466, 9.216, -9.683], [6.448, 3.015, -9.667], [2.177, 3.02, -9.593], [8.633, 4.478, -9.546], [2.18, 7.67, -7.596], [4.33, 12.173, -7.581], [6.472, 7.645, -7.576], [8.629, 12.196, -7.553], [4.317, 6.112, -7.544], [6.468, 1.49, -7.545], [2.17, 1.463, -7.509], [0.012, 6.157, -7.496], [2.16, 3.054, -5.399], [0.0, 10.689, -5.399], [2.16, 9.162, -5.399], [0.0, 4.581, -5.399], [6.478, 3.054, -5.399], [4.319, 10.689, -5.399], [6.478, 9.162, -5.399], [4.319, 4.581, -5.399], [4.319, 6.108, -3.239], [2.16, 1.527, -3.239], [4.319, 12.216, -3.239], [2.16, 7.635, -3.239], [0.0, 6.108, -3.239], [6.478, 1.527, -3.239], [0.0, 12.216, -3.239], [6.478, 7.635, -3.239], [6.478, 9.162, -1.08], [4.319, 4.581, -1.08], [6.478, 3.054, -1.08], [4.319, 10.689, -1.08], [2.16, 9.162, -1.08], [0.0, 4.581, -1.08], [2.16, 3.054, -1.08], [0.0, 10.689, -1.08], [0.0, 0.0, 1.08], [6.478, 7.635, 1.08], [0.0, 6.108, 1.08], [6.478, 1.527, 1.08], [4.319, 0.0, 1.08], [2.16, 7.635, 1.08], [4.319, 6.108, 1.08], [2.16, 1.527, 1.08], [2.16, 3.054, 3.239], [0.0, 10.689, 3.239], [2.16, 9.162, 3.239], [0.0, 4.581, 3.239], [6.478, 3.054, 3.239], [4.319, 10.689, 3.239], [6.478, 9.162, 3.239], [4.319, 4.581, 3.239], [4.319, 6.108, 5.399], [2.16, 1.527, 5.399], [4.319, 0.0, 5.399], [2.16, 7.635, 5.399], [0.0, 6.108, 5.399], [6.478, 1.527, 5.399], [0.0, 0.0, 5.399], [6.478, 7.635, 5.399], [8.632, 10.584, 7.42], [6.461, 9.141, 7.51], [2.163, 9.14, 7.512], [2.152, 3.09, 7.545], [4.313, 10.658, 7.555], [6.478, 3.089, 7.544], [8.634, 4.614, 7.611], [4.315, 4.655, 7.716], [6.584, 1.3, 9.565], [2.045, 1.308, 9.568], [4.311, 12.176, 9.704], [8.627, 6.199, 9.724], [-0.0, 11.739, 9.732], [4.305, 6.414, 9.766], [6.549, 7.824, 9.792], [2.066, 7.827, 9.797], [1.541, 9.785, 11.595], [7.076, 9.772, 11.595], [8.616, 4.614, 11.903], [1.609, 2.226, 11.922], [7.008, 2.199, 11.927], [4.309, 10.574, 11.943], [4.308, 5.719, 12.36], [4.312, 0.019, 13.772], [4.311, 3.755, 13.803], [1.396, 7.896, 13.878], [7.226, 7.893, 13.881], [4.312, 7.955, 13.913], [8.628, 9.941, 13.852], [1.415, 12.029, 13.941], [7.208, 12.027, 13.941], [2.825, 9.965, 13.888], [5.793, 9.963, 13.886], [8.631, 5.862, 14.003], [7.132, 3.962, 14.074], [1.491, 3.965, 14.078], [8.631, 1.778, 14.08], [2.806, 1.893, 14.148], [5.809, 6.008, 14.151], [5.813, 1.893, 14.151], [2.81, 6.012, 14.152], [2.899, 12.021, 15.943], [5.725, 12.024, 15.946], [8.63, 7.961, 16.019], [2.87, 8.001, 16.006], [5.753, 7.999, 16.008], [5.694, 3.899, 16.055], [2.93, 3.898, 16.056], [8.631, 3.855, 16.057], [8.628, 11.997, 16.067], [4.313, 10.022, 15.92], [7.199, 9.988, 15.942], [1.422, 9.989, 15.942], [7.211, 5.934, 16.083], [1.412, 5.935, 16.084], [4.312, 5.948, 16.085], [4.31, 1.846, 16.085], [7.21, 1.83, 16.109], [1.416, 1.829, 16.108], [2.867, 5.914, 18.113], [4.31, 7.956, 18.042], [2.876, 1.841, 18.113], [4.31, 3.885, 18.1], [2.882, 9.985, 18.005], [4.316, 12.014, 18.038], [8.632, 5.924, 18.1], [1.437, 7.968, 18.046], [8.633, 1.847, 18.117], [1.444, 3.883, 18.068], [8.63, 10.014, 18.024], [1.456, 12.016, 18.05], [5.758, 5.914, 18.119], [7.193, 7.967, 18.048], [5.747, 1.844, 18.109], [7.187, 3.884, 18.068], [5.745, 9.982, 18.008], [7.167, 12.016, 18.056], [2.858, 3.88, 20.112], [4.314, 5.921, 20.124], [2.881, 12.017, 20.104], [4.312, 1.838, 20.107], [2.873, 7.957, 20.1], [4.309, 9.986, 20.081], [8.642, 3.885, 20.09], [1.437, 5.926, 20.121], [8.632, 12.008, 20.11], [1.431, 1.832, 20.115], [8.643, 7.968, 20.088], [1.446, 9.992, 20.082], [5.759, 3.884, 20.095], [7.192, 5.928, 20.125], [5.745, 12.009, 20.129], [7.197, 1.833, 20.106], [5.745, 7.957, 20.085], [7.189, 9.986, 20.086], [2.876, 1.839, 22.108], [4.32, 3.883, 22.121], [2.881, 10.009, 22.154], [4.336, 12.017, 22.185], [2.891, 5.902, 22.148], [4.299, 7.955, 22.147], [8.623, 1.829, 22.122], [1.424, 3.877, 22.145], [8.649, 9.984, 22.135], [1.433, 12.016, 22.168], [8.638, 5.921, 22.126], [1.456, 7.956, 22.157], [5.757, 1.861, 22.092], [7.201, 3.89, 22.098], [5.733, 9.974, 22.144], [7.169, 12.009, 22.169], [5.737, 5.919, 22.165], [7.195, 7.955, 22.119]]}, "structure_relaxed_in_r2scan": {"lattice_angstrom": [[8.638, 0.0, 0.0], [0.0, 12.216, 0.0], [3.115, -6.062, 42.443]], "species": ["Ga", "Ga", "Ga", "Ga", "Ga", "Ga", "Ga", "Ga", "Ga", "Ni", "Ni", "Ni", "Ni", "Ni", "Ni", "Ni", "Ni", "Ni", "Ni", "Ni", "Ni", "Ni", "Ni", "Ni", "Ga", "Ga", "Ni", "Ga", "Ni", "Ga", "Ga", "Ga", "Ga", "Ga", "Ga", "As", "As", "In", "In", "As", "In", "As", "In", "In", "In", "As", "In", "As", "As", "As", "In", "As", "As", "As", "In", "In", "In", "In", "As", "As", "In", "As", "In", "In", "As", "As", "In", "In", "As", "In", "As", "In", "As", "In", "As", "In", "As", "In", "As", "In", "As", "In", "As", "In", "As", "In", "As", "In", "As", "In", "As", "In", "As", "In", "As", "In", "As", "In", "As", "In", "As", "In", "As", "In", "As", "In", "As", "In", "As", "In", "As", "In", "As", "In", "As", "As", "In", "In", "In", "As", "In", "As", "As", "As", "As", "In", "In", "In", "In", "As", "As", "In", "In", "As", "In", "In", "As", "As", "Ga", "Ga", "Ga", "Ga", "Ga", "Ni", "Ga", "Ga", "Ni", "Ni", "Ni", "Ga", "Ga", "Ni", "Ni", "Ni", "Ni", "Ni", "Ni", "Ni", "Ni", "Ni", "Ni", "Ni", "Ni", "Ni", "Ni", "Ga", "Ga", "Ga", "Ga", "Ga", "Ga", "Ga", "Ga", "Ga", "Ni", "Ga", "Ni", "Ga", "Ni", "Ga", "Ni", "Ga", "Ni", "Ga", "Ni", "Ga", "Ni", "Ga", "Ni", "Ga", "Ni", "Ga", "Ni", "Ga", "Ni", "Ga", "Ni", "Ga", "Ni", "Ga", "Ni", "Ga", "Ni", "Ga", "Ni", "Ga", "Ni", "Ga", "Ni", "Ga", "Ni", "Ga", "Ni", "Ga", "Ni", "Ga", "Ni", "Ga", "Ni", "Ga", "Ni", "Ga", "Ni", "Ga", "Ni", "Ga", "Ni", "Ga"], "cartesian_positions_angstrom": [[1.203, 7.87, -18.349], [6.955, 7.9, -18.354], [6.968, 11.968, -18.34], [4.063, 7.869, -18.332], [4.092, 3.846, -18.283], [4.038, 11.975, -18.286], [6.96, 3.811, -18.254], [1.261, 11.994, -18.213], [1.166, 3.81, -18.187], [2.69, 9.904, -18.328], [2.646, 1.822, -18.331], [5.41, 9.925, -18.316], [5.515, 1.802, -18.331], [8.436, 9.912, -18.321], [8.422, 5.85, -18.259], [5.455, 5.873, -18.228], [8.423, 1.751, -18.27], [2.641, 5.824, -18.116], [5.552, 11.979, -16.411], [2.606, 7.968, -16.366], [5.538, 7.953, -16.363], [8.42, 7.865, -16.369], [2.718, 3.677, -16.289], [8.36, 11.938, -16.262], [1.277, 10.057, -16.383], [6.924, 9.991, -16.405], [5.494, 3.836, -16.252], [6.911, 5.932, -16.289], [8.264, 3.948, -16.169], [4.105, 1.703, -16.278], [6.959, 1.731, -16.242], [1.173, 1.712, -16.212], [4.104, 9.866, -16.091], [1.199, 5.868, -16.101], [4.063, 6.027, -16.052], [3.818, 11.89, -14.708], [8.498, 10.743, -14.155], [6.877, 8.338, -14.204], [1.432, 8.389, -14.169], [4.256, 4.431, -14.128], [6.735, 3.266, -13.962], [0.316, 4.756, -13.852], [2.079, 2.825, -13.84], [4.478, 0.02, -12.152], [0.042, -0.003, -11.936], [6.584, 1.614, -11.918], [4.253, 6.029, -11.944], [2.122, 7.601, -11.786], [6.411, 7.556, -11.778], [2.246, 1.402, -11.7], [8.592, 6.1, -11.607], [4.363, 10.766, -9.866], [8.626, 10.698, -9.751], [4.305, 4.565, -9.724], [2.197, 9.258, -9.727], [6.461, 9.199, -9.692], [6.448, 3.023, -9.688], [2.173, 3.023, -9.64], [8.63, 4.497, -9.568], [2.183, 7.675, -7.586], [4.325, 12.18, -7.598], [6.473, 7.64, -7.559], [8.631, 12.199, -7.569], [4.316, 6.107, -7.566], [6.468, 1.5, -7.54], [2.166, 1.482, -7.512], [0.017, 6.15, -7.518], [2.16, 3.054, -5.399], [0.0, 10.689, -5.399], [2.16, 9.162, -5.399], [0.0, 4.581, -5.399], [6.478, 3.054, -5.399], [4.319, 10.689, -5.399], [6.478, 9.162, -5.399], [4.319, 4.581, -5.399], [4.319, 6.108, -3.239], [2.16, 1.527, -3.239], [4.319, 12.216, -3.239], [2.16, 7.635, -3.239], [0.0, 6.108, -3.239], [6.478, 1.527, -3.239], [0.0, 12.216, -3.239], [6.478, 7.635, -3.239], [6.478, 9.162, -1.08], [4.319, 4.581, -1.08], [6.478, 3.054, -1.08], [4.319, 10.689, -1.08], [2.16, 9.162, -1.08], [0.0, 4.581, -1.08], [2.16, 3.054, -1.08], [0.0, 10.689, -1.08], [0.0, 0.0, 1.08], [6.478, 7.635, 1.08], [0.0, 6.108, 1.08], [6.478, 1.527, 1.08], [4.319, 0.0, 1.08], [2.16, 7.635, 1.08], [4.319, 6.108, 1.08], [2.16, 1.527, 1.08], [2.16, 3.054, 3.239], [0.0, 10.689, 3.239], [2.16, 9.162, 3.239], [0.0, 4.581, 3.239], [6.478, 3.054, 3.239], [4.319, 10.689, 3.239], [6.478, 9.162, 3.239], [4.319, 4.581, 3.239], [4.319, 6.108, 5.399], [2.16, 1.527, 5.399], [4.319, 0.0, 5.399], [2.16, 7.635, 5.399], [0.0, 6.108, 5.399], [6.478, 1.527, 5.399], [0.0, 0.0, 5.399], [6.478, 7.635, 5.399], [8.633, 10.605, 7.416], [6.467, 9.148, 7.535], [2.16, 9.145, 7.537], [2.163, 3.089, 7.571], [4.313, 10.676, 7.556], [6.471, 3.085, 7.575], [8.635, 4.612, 7.591], [4.318, 4.673, 7.703], [6.584, 1.304, 9.58], [2.05, 1.31, 9.576], [4.314, 12.173, 9.759], [8.63, 6.2, 9.729], [0.0, 11.744, 9.773], [4.31, 6.411, 9.803], [6.553, 7.83, 9.808], [2.069, 7.831, 9.812], [1.543, 9.8, 11.618], [7.072, 9.785, 11.625], [8.631, 4.594, 11.876], [1.622, 2.257, 11.932], [7.003, 2.253, 11.937], [4.31, 10.543, 11.947], [4.311, 5.65, 12.354], [4.312, -0.005, 13.782], [4.316, 3.708, 13.803], [1.411, 7.895, 13.9], [7.208, 7.893, 13.902], [4.311, 7.964, 13.944], [8.631, 9.896, 13.852], [1.397, 12.0, 13.948], [7.222, 11.999, 13.95], [2.84, 9.962, 13.91], [5.775, 9.96, 13.913], [8.632, 5.855, 13.997], [7.125, 3.969, 14.11], [1.498, 3.969, 14.111], [8.631, 1.734, 14.069], [2.805, 1.87, 14.149], [5.775, 6.023, 14.16], [5.818, 1.869, 14.154], [2.844, 6.028, 14.158], [2.881, 12.032, 15.911], [5.742, 12.034, 15.929], [8.632, 7.972, 15.997], [2.87, 8.023, 16.02], [5.749, 8.017, 16.024], [5.682, 3.882, 16.057], [2.941, 3.881, 16.055], [8.632, 3.862, 16.041], [8.629, 12.017, 16.084], [4.309, 10.043, 15.941], [7.208, 9.996, 15.953], [1.415, 10.001, 15.956], [7.208, 5.942, 16.082], [1.418, 5.943, 16.086], [4.31, 5.945, 16.094], [4.307, 1.83, 16.083], [7.22, 1.837, 16.114], [1.408, 1.836, 16.109], [2.862, 5.908, 18.112], [4.309, 7.955, 18.055], [2.876, 1.856, 18.101], [4.305, 3.897, 18.106], [2.879, 9.984, 17.998], [4.31, 12.02, 18.032], [8.628, 5.962, 18.096], [1.433, 7.978, 18.049], [8.643, 1.88, 18.132], [1.44, 3.899, 18.065], [8.633, 10.043, 18.037], [1.459, 12.03, 18.056], [5.766, 5.91, 18.107], [7.194, 7.984, 18.051], [5.736, 1.857, 18.092], [7.191, 3.896, 18.066], [5.744, 9.988, 17.99], [7.165, 12.034, 18.064], [2.859, 3.895, 20.119], [4.318, 5.932, 20.108], [2.889, 12.008, 20.088], [4.311, 1.837, 20.102], [2.868, 7.965, 20.093], [4.314, 9.984, 20.074], [8.646, 3.885, 20.078], [1.433, 5.935, 20.109], [8.627, 12.003, 20.114], [1.44, 1.83, 20.116], [8.638, 7.974, 20.074], [1.447, 9.994, 20.081], [5.751, 3.89, 20.087], [7.187, 5.93, 20.116], [5.739, 11.999, 20.116], [7.184, 1.833, 20.091], [5.749, 7.956, 20.085], [7.177, 9.987, 20.082], [2.88, 1.854, 22.106], [4.322, 3.886, 22.112], [2.889, 10.018, 22.142], [4.334, 12.02, 22.159], [2.896, 5.913, 22.13], [4.299, 7.962, 22.117], [8.606, 1.828, 22.104], [1.419, 3.874, 22.135], [8.64, 9.964, 22.117], [1.428, 12.013, 22.153], [8.635, 5.898, 22.104], [1.451, 7.954, 22.123], [5.764, 1.87, 22.09], [7.194, 3.893, 22.074], [5.73, 9.973, 22.155], [7.17, 12.0, 22.152], [5.725, 5.923, 22.158], [7.195, 7.946, 22.099]]}}, {"contact_face": "(100)", "contact_strains_percent": [6.1, 0.0], "area_angstrom2": 52.8, "formula": "As26Ga31In27Ni36", "electron_barrier_eV": -0.43, "hole_barrier_eV": 0.68, "interface_energy_J_per_m2": 1.0, "k_mesh": [4, 4, 1], "largest_force_eV_per_angstrom": 0.032, "relaxation_settled": true, "thickest_mixed_layer_angstrom": 0.1, "contact_atoms": 67, "contact_atoms_over_3.6_angstrom_from_the_semiconductors": 45, "structure_from_the_learned_potential": {"lattice_angstrom": [[0.0, 6.108, 0.0], [-8.638, 0.0, 0.0], [-2.899, -2.979, 43.344]], "species": ["Ni", "Ni", "Ni", "Ni", "Ni", "Ni", "Ga", "Ga", "Ga", "Ga", "Ga", "Ga", "Ni", "Ni", "Ni", "Ni", "Ni", "Ni", "As", "As", "In", "In", "In", "In", "As", "As", "In", "As", "In", "In", "As", "In", "As", "In", "As", "In", "As", "In", "As", "In", "As", "In", "As", "In", "As", "In", "As", "In", "As", "In", "As", "In", "As", "In", "As", "In", "As", "In", "As", "In", "As", "In", "As", "As", "As", "In", "In", "In", "In", "Ga", "As", "As", "Ni", "Ni", "Ni", "Ni", "Ni", "Ni", "Ga", "Ga", "Ga", "Ga", "Ga", "Ga", "Ni", "Ni", "Ni", "Ni", "Ni", "Ni", "Ga", "Ga", "Ga", "Ga", "Ga", "Ga", "Ni", "Ni", "Ni", "Ni", "Ni", "Ni", "Ga", "Ga", "Ga", "Ga", "Ga", "Ga", "Ni", "Ni", "Ni", "Ni", "Ni", "Ni", "Ga", "Ga", "Ga", "Ga", "Ga", "Ga"], "cartesian_positions_angstrom": [[-3.888, 3.648, -16.559], [-6.762, 3.626, -16.558], [-1.012, 3.657, -16.562], [-1.017, 0.515, -16.559], [-3.885, 0.523, -16.552], [-6.759, 0.53, -16.548], [-2.437, 2.094, -15.296], [-8.163, 2.076, -15.221], [-5.37, 2.082, -15.147], [-8.265, 5.139, -15.14], [-5.271, 5.138, -15.12], [-2.435, 5.141, -14.972], [-3.847, 3.484, -13.878], [-3.822, 0.7, -13.859], [-1.006, 3.467, -13.85], [-6.798, 3.681, -13.832], [-6.802, 0.472, -13.828], [-1.039, 0.719, -13.824], [-8.175, 2.08, -12.475], [-2.47, 2.144, -12.426], [-5.062, 5.142, -12.206], [-8.385, 5.185, -12.183], [-5.358, 2.009, -12.076], [-2.2, 3.079, -9.786], [-4.331, 4.665, -9.69], [-8.559, 4.457, -9.687], [-6.354, 2.935, -9.568], [-2.145, 1.552, -7.624], [-0.035, 6.074, -7.57], [-4.284, 0.034, -7.509], [-6.493, 1.438, -7.472], [-2.16, 3.054, -5.399], [-4.319, 4.581, -5.399], [-6.478, 3.054, -5.399], [0.0, 4.581, -5.399], [0.0, 0.0, -3.239], [-2.16, 1.527, -3.239], [-4.319, 0.0, -3.239], [-6.478, 1.527, -3.239], [-6.478, 3.054, -1.08], [0.0, 4.581, -1.08], [-2.16, 3.054, -1.08], [-4.319, 4.581, -1.08], [-4.319, 0.0, 1.08], [-6.478, 1.527, 1.08], [0.0, 0.0, 1.08], [-2.16, 1.527, 1.08], [-2.16, 3.054, 3.239], [-4.319, 4.581, 3.239], [-6.478, 3.054, 3.239], [0.0, 4.581, 3.239], [0.0, 0.0, 5.399], [-2.16, 1.527, 5.399], [-4.319, 0.0, 5.399], [-6.478, 1.527, 5.399], [-6.492, 3.083, 7.524], [-4.302, 4.558, 7.549], [-2.146, 3.033, 7.558], [-0.016, 4.588, 7.569], [-4.323, 0.044, 9.632], [-6.5, 1.488, 9.647], [-0.017, 6.096, 9.73], [-2.16, 1.532, 9.77], [-8.534, 4.427, 11.79], [-4.361, 4.662, 11.799], [-6.319, 2.839, 11.865], [-2.21, 3.119, 11.885], [-8.415, 5.261, 14.242], [-5.091, 5.275, 14.247], [-5.373, 2.142, 14.357], [-2.524, 2.2, 14.483], [-8.126, 2.138, 14.518], [-6.78, 0.558, 15.855], [-1.065, 0.81, 15.867], [-6.788, 3.74, 15.87], [-1.018, 3.514, 15.888], [-3.879, 0.794, 15.9], [-3.909, 3.545, 15.912], [-2.457, 5.21, 16.983], [-8.281, 5.213, 17.166], [-5.29, 5.209, 17.17], [-5.396, 2.156, 17.221], [-8.179, 2.144, 17.268], [-2.466, 2.172, 17.338], [-1.041, 0.58, 18.593], [-6.784, 0.593, 18.594], [-1.033, 3.737, 18.6], [-3.898, 0.593, 18.598], [-6.79, 3.706, 18.607], [-3.902, 3.727, 18.607], [-2.464, 2.159, 19.973], [-8.233, 2.154, 19.956], [-5.339, 2.156, 19.944], [-2.468, 5.214, 19.945], [-8.222, 5.214, 19.966], [-5.348, 5.213, 19.961], [-1.026, 0.632, 21.328], [-6.785, 0.64, 21.326], [-3.908, 0.634, 21.326], [-1.026, 3.684, 21.326], [-6.786, 3.675, 21.325], [-3.909, 3.684, 21.324], [-2.463, 2.159, 22.698], [-8.226, 2.158, 22.699], [-5.345, 2.158, 22.697], [-2.466, 5.212, 22.688], [-8.221, 5.212, 22.694], [-5.347, 5.213, 22.69], [-1.025, 0.621, 24.066], [-6.789, 0.632, 24.066], [-3.905, 0.632, 24.062], [-1.024, 3.694, 24.065], [-6.788, 3.686, 24.063], [-3.906, 3.686, 24.059], [-2.458, 2.161, 25.423], [-8.228, 2.16, 25.431], [-5.35, 2.161, 25.442], [-2.471, 5.21, 25.429], [-8.217, 5.211, 25.449], [-5.346, 5.214, 25.413]]}, "structure_relaxed_in_r2scan": {"lattice_angstrom": [[0.0, 6.108, 0.0], [-8.638, 0.0, 0.0], [-2.893, -2.979, 43.324]], "species": ["Ni", "Ni", "Ni", "Ni", "Ni", "Ni", "Ga", "Ga", "Ga", "Ga", "Ga", "Ga", "Ni", "Ni", "Ni", "Ni", "Ni", "Ni", "As", "As", "In", "In", "In", "In", "As", "As", "In", "As", "In", "In", "As", "In", "As", "In", "As", "In", "As", "In", "As", "In", "As", "In", "As", "In", "As", "In", "As", "In", "As", "In", "As", "In", "As", "In", "As", "In", "As", "In", "As", "In", "As", "In", "As", "As", "As", "In", "In", "In", "In", "Ga", "As", "As", "Ni", "Ni", "Ni", "Ni", "Ni", "Ni", "Ga", "Ga", "Ga", "Ga", "Ga", "Ga", "Ni", "Ni", "Ni", "Ni", "Ni", "Ni", "Ga", "Ga", "Ga", "Ga", "Ga", "Ga", "Ni", "Ni", "Ni", "Ni", "Ni", "Ni", "Ga", "Ga", "Ga", "Ga", "Ga", "Ga", "Ni", "Ni", "Ni", "Ni", "Ni", "Ni", "Ga", "Ga", "Ga", "Ga", "Ga", "Ga"], "cartesian_positions_angstrom": [[-3.904, 3.639, -16.545], [-6.766, 3.652, -16.537], [-1.01, 3.654, -16.568], [-1.026, 0.51, -16.554], [-3.896, 0.525, -16.532], [-6.758, 0.496, -16.523], [-2.434, 2.094, -15.317], [-8.18, 2.07, -15.221], [-5.384, 2.078, -15.151], [-8.276, 5.135, -15.132], [-5.29, 5.133, -15.109], [-2.433, 5.137, -14.969], [-3.845, 3.468, -13.888], [-3.82, 0.71, -13.867], [-1.03, 3.452, -13.838], [-6.814, 3.654, -13.823], [-6.815, 0.49, -13.814], [-1.068, 0.733, -13.8], [-8.182, 2.077, -12.452], [-2.489, 2.13, -12.433], [-5.021, 5.139, -12.246], [-8.412, 5.18, -12.203], [-5.381, 2.0, -12.09], [-2.189, 3.08, -9.823], [-4.32, 4.674, -9.699], [-8.543, 4.447, -9.682], [-6.318, 2.918, -9.601], [-2.134, 1.572, -7.615], [-0.028, 6.081, -7.593], [-4.27, 0.045, -7.531], [-6.484, 1.448, -7.464], [-2.16, 3.054, -5.399], [-4.319, 4.581, -5.399], [-6.478, 3.054, -5.399], [0.0, 4.581, -5.399], [0.0, 0.0, -3.239], [-2.16, 1.527, -3.239], [-4.319, 0.0, -3.239], [-6.478, 1.527, -3.239], [-6.478, 3.054, -1.08], [0.0, 4.581, -1.08], [-2.16, 3.054, -1.08], [-4.319, 4.581, -1.08], [-4.319, 0.0, 1.08], [-6.478, 1.527, 1.08], [0.0, 0.0, 1.08], [-2.16, 1.527, 1.08], [-2.16, 3.054, 3.239], [-4.319, 4.581, 3.239], [-6.478, 3.054, 3.239], [0.0, 4.581, 3.239], [0.0, 0.0, 5.399], [-2.16, 1.527, 5.399], [-4.319, 0.0, 5.399], [-6.478, 1.527, 5.399], [-6.487, 3.088, 7.544], [-4.291, 4.563, 7.545], [-2.131, 3.037, 7.577], [-0.009, 4.604, 7.568], [-4.304, 0.048, 9.65], [-6.48, 1.497, 9.647], [0.002, 6.1, 9.764], [-2.141, 1.547, 9.775], [-8.486, 4.414, 11.794], [-4.333, 4.677, 11.812], [-6.243, 2.817, 11.901], [-2.178, 3.133, 11.923], [-8.434, 5.256, 14.273], [-5.06, 5.272, 14.284], [-5.409, 2.126, 14.385], [-2.534, 2.192, 14.497], [-8.153, 2.13, 14.502], [-6.775, 0.594, 15.85], [-1.098, 0.816, 15.853], [-6.789, 3.697, 15.864], [-1.042, 3.505, 15.883], [-3.875, 0.812, 15.909], [-3.91, 3.526, 15.92], [-2.461, 5.205, 16.995], [-8.281, 5.208, 17.16], [-5.302, 5.204, 17.163], [-5.403, 2.155, 17.246], [-8.199, 2.138, 17.274], [-2.456, 2.175, 17.366], [-1.046, 0.57, 18.592], [-6.78, 0.558, 18.57], [-1.024, 3.738, 18.609], [-3.903, 0.6, 18.591], [-6.792, 3.735, 18.59], [-3.915, 3.714, 18.606], [-2.46, 2.157, 19.978], [-8.232, 2.147, 19.939], [-5.355, 2.15, 19.935], [-2.478, 5.209, 19.94], [-8.225, 5.215, 19.963], [-5.344, 5.212, 19.964], [-1.025, 0.623, 21.326], [-6.791, 0.644, 21.314], [-3.909, 0.647, 21.323], [-1.019, 3.687, 21.323], [-6.792, 3.667, 21.312], [-3.914, 3.664, 21.319], [-2.457, 2.158, 22.693], [-8.23, 2.155, 22.693], [-5.354, 2.154, 22.694], [-2.471, 5.207, 22.68], [-8.218, 5.209, 22.695], [-5.353, 5.211, 22.679], [-1.03, 0.612, 24.065], [-6.791, 0.623, 24.067], [-3.901, 0.626, 24.051], [-1.029, 3.7, 24.064], [-6.786, 3.688, 24.064], [-3.908, 3.685, 24.046], [-2.462, 2.161, 25.413], [-8.224, 2.158, 25.418], [-5.356, 2.157, 25.44], [-2.468, 5.203, 25.436], [-8.229, 5.206, 25.45], [-5.344, 5.211, 25.397]]}}, {"contact_face": "(210)", "contact_strains_percent": [0.0, -5.1], "area_angstrom2": 52.8, "formula": "As26Ga27In26Ni25", "electron_barrier_eV": -0.34, "hole_barrier_eV": 0.59, "interface_energy_J_per_m2": 0.77, "k_mesh": [4, 4, 1], "largest_force_eV_per_angstrom": 0.116, "relaxation_settled": true, "thickest_mixed_layer_angstrom": 0.0, "contact_atoms": 52, "contact_atoms_over_3.6_angstrom_from_the_semiconductors": 33, "structure_from_the_learned_potential": {"lattice_angstrom": [[0.0, 6.108, 0.0], [-8.638, 0.0, 0.0], [0.992, -2.026, 40.268]], "species": ["Ga", "Ga", "Ga", "Ni", "Ni", "Ni", "Ga", "Ga", "Ga", "Ni", "Ni", "Ni", "Ga", "Ga", "Ga", "Ni", "As", "As", "In", "In", "In", "In", "As", "As", "As", "As", "In", "In", "In", "In", "As", "As", "In", "As", "In", "As", "In", "As", "In", "As", "In", "As", "In", "As", "In", "As", "In", "As", "In", "As", "In", "As", "In", "As", "In", "As", "As", "As", "In", "In", "In", "In", "As", "As", "As", "As", "In", "In", "Ga", "Ga", "Ga", "Ni", "Ni", "Ni", "Ga", "Ga", "Ga", "Ni", "Ni", "Ni", "Ga", "Ga", "Ga", "Ni", "Ni", "Ni", "Ga", "Ga", "Ga", "Ni", "Ni", "Ni", "Ga", "Ga", "Ga", "Ni", "Ni", "Ni", "Ga", "Ga", "Ga", "Ni", "Ni", "Ni"], "cartesian_positions_angstrom": [[-8.247, 5.865, -18.657], [-5.238, 5.897, -18.62], [-2.387, 5.891, -18.458], [-6.792, 1.633, -18.136], [-0.933, 1.675, -17.922], [-3.82, 1.692, -17.885], [-5.393, 3.487, -17.365], [-8.179, 3.521, -17.248], [-2.304, 3.563, -17.15], [-6.771, 5.424, -16.856], [-3.936, 5.3, -16.544], [-0.771, 5.488, -16.416], [-5.373, 1.01, -15.923], [-2.416, 1.043, -15.856], [-8.031, 1.229, -15.889], [-3.981, 2.873, -15.557], [-4.47, 4.761, -14.259], [-0.119, 4.662, -14.25], [-6.572, 2.977, -14.102], [-2.166, 3.059, -13.777], [-8.611, 6.085, -11.963], [-4.31, 0.024, -11.87], [-6.478, 1.534, -11.885], [-2.126, 1.482, -11.723], [-8.621, 4.584, -9.767], [-4.326, 4.561, -9.746], [-6.487, 3.035, -9.696], [-2.142, 3.078, -9.616], [-8.626, 6.089, -7.566], [-4.325, 6.095, -7.56], [-6.476, 1.516, -7.554], [-2.154, 1.499, -7.527], [-2.16, 3.054, -5.399], [-4.319, 4.581, -5.399], [-6.478, 3.054, -5.399], [0.0, 4.581, -5.399], [0.0, 0.0, -3.239], [-2.16, 1.527, -3.239], [-4.319, 0.0, -3.239], [-6.478, 1.527, -3.239], [-6.478, 3.054, -1.08], [0.0, 4.581, -1.08], [-2.16, 3.054, -1.08], [-4.319, 4.581, -1.08], [-4.319, 0.0, 1.08], [-6.478, 1.527, 1.08], [0.0, 0.0, 1.08], [-2.16, 1.527, 1.08], [-2.16, 3.054, 3.239], [-4.319, 4.581, 3.239], [-6.478, 3.054, 3.239], [0.0, 4.581, 3.239], [0.0, 0.0, 5.399], [-2.16, 1.527, 5.399], [-4.319, 0.0, 5.399], [-6.478, 1.527, 5.399], [-4.323, 4.558, 7.525], [-0.002, 4.563, 7.552], [-2.159, 3.046, 7.559], [-6.487, 3.044, 7.561], [-4.324, 6.119, 9.628], [-8.641, 6.098, 9.677], [-2.146, 1.514, 9.744], [-6.5, 1.516, 9.75], [-4.322, 4.458, 11.671], [-8.644, 4.605, 11.881], [-2.24, 2.758, 12.078], [-6.412, 2.766, 12.084], [-4.311, 5.977, 13.552], [-1.352, 5.895, 13.674], [-7.274, 5.892, 13.665], [-2.778, 1.577, 14.333], [-5.851, 1.571, 14.33], [-8.622, 1.581, 14.576], [-4.317, 3.416, 14.833], [-1.413, 3.475, 14.966], [-7.201, 3.474, 14.97], [-2.903, 5.277, 15.572], [-5.73, 5.279, 15.576], [-8.622, 5.306, 15.775], [-4.317, 1.058, 16.263], [-1.467, 1.062, 16.375], [-7.148, 1.063, 16.395], [-5.714, 2.928, 16.975], [-2.916, 2.916, 16.946], [-8.622, 2.934, 17.02], [-1.478, 4.78, 17.644], [-4.307, 4.802, 17.62], [-7.147, 4.796, 17.676], [-2.904, 0.553, 18.317], [-5.693, 0.576, 18.343], [-8.653, 0.535, 18.305], [-1.452, 2.432, 18.957], [-4.283, 2.477, 18.994], [-7.187, 2.46, 18.972], [-2.838, 4.34, 19.674], [-5.718, 4.358, 19.679], [-8.688, 4.311, 19.658], [-1.435, 6.195, 20.36], [-4.252, 6.243, 20.341], [-7.227, 6.217, 20.267], [-2.784, 2.023, 21.007], [-5.77, 2.002, 20.93], [-8.678, 1.974, 20.951]]}, "structure_relaxed_in_r2scan": {"lattice_angstrom": [[0.0, 6.108, 0.0], [-8.638, 0.0, 0.0], [1.006, -2.08, 40.256]], "species": ["Ga", "Ga", "Ga", "Ni", "Ni", "Ni", "Ga", "Ga", "Ga", "Ni", "Ni", "Ni", "Ga", "Ga", "Ga", "Ni", "As", "As", "In", "In", "In", "In", "As", "As", "As", "As", "In", "In", "In", "In", "As", "As", "In", "As", "In", "As", "In", "As", "In", "As", "In", "As", "In", "As", "In", "As", "In", "As", "In", "As", "In", "As", "In", "As", "In", "As", "As", "As", "In", "In", "In", "In", "As", "As", "As", "As", "In", "In", "Ga", "Ga", "Ga", "Ni", "Ni", "Ni", "Ga", "Ga", "Ga", "Ni", "Ni", "Ni", "Ga", "Ga", "Ga", "Ni", "Ni", "Ni", "Ga", "Ga", "Ga", "Ni", "Ni", "Ni", "Ga", "Ga", "Ga", "Ni", "Ni", "Ni", "Ga", "Ga", "Ga", "Ni", "Ni", "Ni"], "cartesian_positions_angstrom": [[-8.285, 5.874, -18.667], [-5.251, 5.897, -18.601], [-2.373, 5.892, -18.462], [-6.812, 1.616, -18.159], [-0.947, 1.664, -17.859], [-3.802, 1.672, -17.876], [-5.404, 3.465, -17.342], [-8.201, 3.511, -17.268], [-2.303, 3.55, -17.145], [-6.804, 5.407, -16.876], [-3.918, 5.286, -16.55], [-0.788, 5.484, -16.386], [-5.388, 0.983, -15.94], [-2.413, 1.034, -15.821], [-8.034, 1.221, -15.898], [-3.997, 2.836, -15.56], [-4.462, 4.77, -14.264], [-0.092, 4.668, -14.255], [-6.564, 2.97, -14.153], [-2.186, 3.106, -13.798], [-8.603, 6.099, -11.984], [-4.287, 0.018, -11.901], [-6.458, 1.548, -11.89], [-2.121, 1.505, -11.736], [-8.614, 4.595, -9.767], [-4.322, 4.568, -9.745], [-6.482, 3.036, -9.715], [-2.135, 3.08, -9.637], [-8.622, 6.096, -7.58], [-4.322, 6.1, -7.577], [-6.473, 1.524, -7.55], [-2.152, 1.508, -7.526], [-2.16, 3.054, -5.399], [-4.319, 4.581, -5.399], [-6.478, 3.054, -5.399], [0.0, 4.581, -5.399], [0.0, 0.0, -3.239], [-2.16, 1.527, -3.239], [-4.319, 0.0, -3.239], [-6.478, 1.527, -3.239], [-6.478, 3.054, -1.08], [0.0, 4.581, -1.08], [-2.16, 3.054, -1.08], [-4.319, 4.581, -1.08], [-4.319, 0.0, 1.08], [-6.478, 1.527, 1.08], [0.0, 0.0, 1.08], [-2.16, 1.527, 1.08], [-2.16, 3.054, 3.239], [-4.319, 4.581, 3.239], [-6.478, 3.054, 3.239], [0.0, 4.581, 3.239], [0.0, 0.0, 5.399], [-2.16, 1.527, 5.399], [-4.319, 0.0, 5.399], [-6.478, 1.527, 5.399], [-4.322, 4.567, 7.518], [-0.002, 4.572, 7.543], [-2.157, 3.054, 7.57], [-6.486, 3.053, 7.569], [-4.323, 6.123, 9.642], [-8.644, 6.087, 9.7], [-2.143, 1.522, 9.728], [-6.505, 1.524, 9.728], [-4.315, 4.456, 11.656], [-8.658, 4.64, 11.918], [-2.228, 2.763, 12.093], [-6.401, 2.76, 12.095], [-4.307, 5.991, 13.547], [-1.361, 5.952, 13.717], [-7.271, 5.931, 13.71], [-2.805, 1.624, 14.329], [-5.831, 1.6, 14.303], [-8.616, 1.629, 14.609], [-4.329, 3.441, 14.892], [-1.429, 3.502, 15.01], [-7.175, 3.489, 15.028], [-2.917, 5.304, 15.563], [-5.718, 5.298, 15.543], [-8.621, 5.338, 15.776], [-4.334, 1.054, 16.268], [-1.476, 1.064, 16.374], [-7.128, 1.062, 16.407], [-5.706, 2.91, 17.026], [-2.927, 2.9, 16.944], [-8.622, 2.933, 17.036], [-1.501, 4.764, 17.638], [-4.317, 4.789, 17.617], [-7.123, 4.797, 17.672], [-2.913, 0.526, 18.321], [-5.665, 0.565, 18.401], [-8.671, 0.51, 18.288], [-1.475, 2.411, 18.967], [-4.272, 2.466, 19.018], [-7.18, 2.434, 18.971], [-2.836, 4.324, 19.706], [-5.705, 4.347, 19.708], [-8.698, 4.278, 19.598], [-1.421, 6.162, 20.361], [-4.232, 6.22, 20.36], [-7.252, 6.176, 20.267], [-2.771, 1.98, 21.043], [-5.785, 1.955, 20.951], [-8.671, 1.933, 20.9]]}}], "notes_on_the_results": {"notes": ["at electron barriers under 0.11 eV the Fermi level is inside r²SCAN's own conduction band, whose electrons may hold the barrier up", "the search could add or remove atoms at the chemical potentials given, as if from a reservoir, and the interface energy includes what that gained; had the two crystals been their only source, with pure elements left over, the same cells would give 1.09 J/m², or less if those elements reacted in turn"]}, "run_times": ["structure search with the learned potential PET-MAD, 6 runs (104 to 228 atoms): 606 to 1,489 s each on 16 vCPUs (AMD EPYC).", "r²SCAN relaxation in our DFT code, 2 runs (217 to 228 atoms): 253 to 344 s each on 60 vCPUs (AMD EPYC, Intel Xeon).", "r²SCAN single point in our DFT code (217 atoms): 951 s on 60 vCPUs (Intel Xeon).", "r²SCAN single point in our DFT code (228 atoms): 248 s on 60 vCPUs (AMD EPYC).", "r²SCAN relaxation in our DFT code, 2 runs (104 to 120 atoms): 111 to 121 s each on 16 vCPUs (AMD EPYC, Intel Xeon).", "r²SCAN single point in our DFT code, 2 runs (104 to 120 atoms): 148 to 237 s each on 16 vCPUs (AMD EPYC)."]}